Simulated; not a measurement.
{"formula": "Ba3Y2O6", "space_group": "I4/mmm", "property": "point defect", "of": {"defect": "interstitial H"}, "method": {"name": "r²SCAN supercell at one k-point, searched from several starting structures in PBEsol, corrected for its size, and set against HSE06's band edges", "program": "VASP 6.6.1, with our DFT code for the band edges and the permittivity, and pydefect 0.10.1 for the correction", "known_error": "Hydrogen's levels were 0.07 eV from measured ones on average in eight semiconductors, though in wide gaps it came out deep where a shallow state is also seen; formation energies were 0.5 eV off for Schottky and Frenkel pairs, nearly all in halides, and a like calculation of neutral oxygen vacancies was 0.8 eV off."}, "notes": ["Charges from +1 to −1 were calculated, in a supercell of 55 atoms whose images lie 9.8 Å apart. There, at one mean-value k-point, away from Γ, VASP relaxed ten defect structures with PBEsol, and then, with r²SCAN, the best at each charge that the defect held. A relaxation stops, often at its first step in the second functional, once it is predicted to gain under 4 meV more in the first or 8 meV in the second, and that gain is counted. One that runs out of steps may have up to 50 meV left. The size correction (after Kumagai and Oba) uses a static permittivity of 21 to 59 by axis.", "Only its likeliest places were calculated, so a lower one may have been missed. Only the nearest neighbours are listed, so longer bonds may be left out. HSE06 often makes so wide a gap too narrow, by a few tenths of an eV or, in the widest, by over 2 eV, so levels may lie further from one edge or both than is given, and one just inside the true gap may be missed. The edges' error also passes into the formation energies of charged states, and of those with a shallow or localised carrier.", "The remaining notes are on the crystal's structure and ground state.", "The gap in r²SCAN is typically 20 to 30% too narrow, by our tests."], "caution": "Some of these results are doubtful; see the notes after them.", "structure": {"cell": {"a": 4.374, "c": 21.475}, "sites": [["Ba", "2a", 0, 0, 0], ["Ba", "4e", 0, 0, 0.1828], ["Y", "4e", 0, 0, 0.3987], ["O", "4e", 0, 0, 0.3001], ["O", "8g", 0, 0.5, 0.0826]], "relaxed_in": "r²SCAN", "starting_structure": "a calculated one from the Materials Project"}, "values": {"host_band_gap_eV": 3.99, "stable_charges": [1, -1], "transition_levels": [{"charges": "+1/-1", "above_valence_band_eV": 2.37, "below_conduction_band_eV": 1.62}], "formation_energy_with_fermi_level_at_valence_band_top_eV": {"+1": -1.61, "-1": 3.12}, "formation_energy_with_fermi_level_in_mid_gap_eV": 0.39, "growth_for_these_energies": {"favours_the_defect": "most", "chemical_potentials_from_elements_at_0_K_eV": {"H": -0.71}, "in_equilibrium_with": ["H₂ gas at 1000 K and 1 bar"]}}, "ground_state": {"method": "r²SCAN", "program": "our DFT code", "energy_above_hull_meV_per_atom": 48, "magnetic_order": "none"}, "notes_on_the_results": {"notes": ["Aligned by the mean electrostatic potential, HSE06's valence-band top lies 0.74 eV below r²SCAN's, and its conduction-band bottom 0.34 eV above r²SCAN's, whose gap is 2.91 eV with the supercell's settings. Unless it is said below, a deep level stays put while those edges move, so its depth changes by that edge's shift.", "The level (+1/−1) takes more than one electron at once (negative U), and there the charge 0 lies 1.11 eV higher.", "At a charge of +1, it has 1 O at 1.02 Å. At a charge of −1, it has 2 Y at 2.17 Å.", "These numbers aren't settled, and are only for information. With the Fermi level at the valence-band top, the formation energy came out at 1.87 eV at a charge of 0.", "H₂ is taken as no richer than at 1000 K and 1 bar, and all else is at 0 K. Steam and hydrogen's other gaseous compounds are counted only as solids at 0 K, so in a crystal that hydrogen reduces easily the true formation energy is higher. With the Fermi level less than 1.61 eV above the valence-band top, or less than 0.86 eV below the conduction-band bottom, its energy is below zero, so it would form until it had pushed the Fermi level back.", "The remaining notes are on the crystal's structure and ground state.", "Learned potentials relaxed some other structures of this formula and put them higher, and DFT didn't calculate them, so one may still be lower."]}, "run_times": {"this_property": ["Our DFT code, r²SCAN single point (11 atoms, 64 k-points): 3 s on 4 vCPUs (AMD EPYC 9R45).", "Our DFT code, HSE06 single point (11 atoms, 64 k-points): 11 min on 16 vCPUs (AMD EPYC).", "Our DFT code, r²SCAN single point with band energies (11 atoms, 147 k-points, bands at 4 k-points): 9 s on 4 vCPUs (AMD EPYC).", "Our DFT code, r²SCAN DFPT Γ-point phonons, permittivity and Born charges with their ground state (11 atoms, 72 k-points, further k-points of its own for the field's response): 20 s on 16 vCPUs (AMD EPYC).", "pydefect, finite-size charge corrections, 10 runs: 2 to 3 s each on 4 vCPUs (AMD EPYC), summing to 24 s.", "Its runs, timed or not, include those on the perfect crystal, and any on an element, but not those behind its hull of competing phases."]}}